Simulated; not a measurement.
{"formula": "Sr2MnAs2", "space_group": "Ibam", "property": "effective masses", "method": {"name": "r²SCAN+rVV10 without spin–orbit coupling or phonons, as the bare bands' conductivity masses, averaged over each edge's carriers at 300 K", "program": "The DFT code and BoltzTraP2 26.3.1", "known_error": "We have no test on magnets, whose masses depend strongly on the functional."}, "notes": ["A carrier's mass is the harmonic mean over directions.", "The distance to the next band is the least at one k-point, among the states within 0.1 eV of the edge.", "The moments are held in their order, which a real crystal may have lost at 300 K. Another order, even of nearly the same energy, can halve or double a heavy mass.", "The remaining notes are on the crystal's structure and ground state.", "Without a U, the gap in r²SCAN+rVV10 of a compound with moments on an open d shell can be several times too narrow.", "r²SCAN+rVV10 can choose the wrong magnetic order, or give one to a crystal that really has none."], "structure": {"cell": {"a": 6.72, "b": 12.798, "c": 6.26}, "sites": [["Sr", "8j", 0.1847, 0.3575, 0], ["Mn", "4a", 0, 0, 0.25], ["As", "8j", 0.2134, 0.1117, 0]], "relaxed_in": "r²SCAN+rVV10", "starting_structure": "a calculated one, made by putting other elements into a structure from the Materials Project or the Crystallography Open Database and relaxing it with the learned potential PET-OMat"}, "values": {"electron_mass_mₑ": 0.52, "electron_masses_by_direction_mₑ": {"along c": 0.31, "along b": 0.56, "along a": 1.3}, "electron_density_of_states_mass_mₑ": 0.58, "effective_density_of_conduction_states_at_300_K_per_cm3": 1.1e+19, "distance_to_the_next_conduction_band_of_its_spin_eV": 0.08, "hole_mass_mₑ": 1.5, "hole_masses_by_direction_mₑ": {"along b": 0.8, "along a": 2.1, "along c": 3.1}, "hole_density_of_states_mass_mₑ": 3.0, "effective_density_of_valence_states_at_300_K_per_cm3": 1.3e+20, "distance_to_the_next_valence_band_of_its_spin_eV": 0.01}, "ground_state": {"method": "r²SCAN+rVV10", "program": "dft", "energy_above_hull_meV_per_atom": 0, "magnetic_order": "antiferromagnetic"}, "notes_on_the_results": {"notes": ["The magnetic cell is twice as large as the crystal's primitive cell. That folds the bands, so the next band can be the same one, brought from another wavevector."]}, "run_times": {"this_property": ["r²SCAN+rVV10 single point with band energies, 7 runs (20 atoms, 100 k-points, spin-polarised): from 19 s (bands at 1 k-point) to 2.8 min (bands at 320 k-points) on 16 vCPUs (AMD EPYC), summing to 11 min.", "BoltzTraP2, band interpolation and Boltzmann transport (20 atoms, 18 bands, 634 irreducible k-points): 44 s on 4 vCPUs (AMD EPYC).", "Together these used 3.0 vCPU-hours."]}}